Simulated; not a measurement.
{"material": "amorphous Hf₄₆Zr₄₀Al₁₄ oxide", "family": "amorphous high-κ oxides", "design": {"base": "Hf", "second": "Al", "second_percent": 14, "third": "Zr", "third_percent": 40, "fourth": null, "fourth_percent": 0, "nitrogen": 0}, "nominal_atomic_percent": {"Al": 4.78, "Hf": 15.7, "O": 65.87, "Zr": 13.65}, "method": "The learned potential PET-MAD-S 1.6 cooled 6 melts of about 100 atoms (starting temperature 4400 to 4500 K) at 96 to 98 K/ps, with its pressure corrected to DFT's, to 45% of their starting temperature, and then to 300 K in a few ps. r²SCAN+rVV10 then relaxed each glass's atoms and volume at 0 K. Springs kept the hot anions from pairing. So fast a quench leaves more disorder than a real glass has, and the composition may really crystallise or unmix. VASP then calculated the cells in r²SCAN+rVV10 at one k-point, without spin. A cell counts as relaxed if no force is over 0.15 eV/Å. A learned potential proposes how the ions follow a strain or a field, and directions in which it slides are pinned. That can leave one cell's modulus a fifth too high. The moduli are Voigt's averages, an upper bound. Neighbours are counted within 1.32 times the cation's usual distance to its three nearest anions, and their means are over the cations. The mean bond length averages each kind of bond's median. The formation energy is from the elements' crystals and molecules, whose runs had their own cutoff and k-meshes, with no correction. The electrons' responses are plain r²SCAN's. The spectrum is of independent electrons on a finer mesh, with the empty bands raised by HSE06's shift. Tauc's line is fitted where α is 30,000 to 200,000 per cm, and no gap is given where it ends well below the cells' lowest transitions. The index is at 633 nm, from ε∞ in a finite field, with that spectrum's dispersion.", "check_against_measurements": {"summary": "Against measurements on dense films and bulk glasses of oxides and oxynitrides, this method's mean error, and its root-mean-square error in a change, were: density 1% low and 5% (45 cases); Young's modulus 18% low and 21% (29 cases); index 1% high and 3% (34 cases); dielectric constant κ 3% low and 37% (76 cases); Tauc gap 13% low and 23% (31 cases, and 1 with no value). Over amorphous materials of all sorts, they were 1% high and 2% for 50 bond lengths, and 1% high and 13% for 53 coordination numbers. No formation energy or thermal conductivity was compared.", "properties": {"density": {"bar": "met", "least_change_taken_as_resolved": "12%"}, "Young's modulus": {"bar": "missed, with an error in a change of 21% (23% among films), against a bar of 11% and 64% for predicting no change", "least_change_taken_as_resolved": "26%"}, "refractive index": {"bar": "missed, with an error in a change of 4.1% among films, against a bar of 3.5% and 19% for predicting no change", "least_change_taken_as_resolved": "7%"}, "dielectric constant κ": {"bar": "missed, with an error in a change of 37% (45% among films), against a bar of 15% and 90% for predicting no change", "least_change_taken_as_resolved": "57%"}, "Tauc gap": {"bar": "missed, with an error in a change of 23%, against a bar of 9% and 39% for predicting no change", "least_change_taken_as_resolved": "26%"}, "mean bond length": {"bar": "missed, with an error in a change of 2.7% among films, against a bar of 2% and 22% for predicting no change", "least_change_taken_as_resolved": "4%"}, "mean coordination number": {"bar": "missed, with an error in a change of 13% (15% among films), against a bar of 10% and 69% for predicting no change", "least_change_taken_as_resolved": "17%"}}}, "known_limit": "In the comparison with measurements, five of nine films with much La or Zr had a calculated κ of 1.6 to 1.8 times the measured one, though two of LaLuO₃ had a third too little. So a rise in κ that comes from adding either may not be real.", "density_g_per_cm3": {"mean": 7.244, "standard_error": 0.075, "cells": 6}, "youngs_modulus_gpa": {"mean": 152.337, "standard_error": 5.912, "cells": 6}, "refractive_index": {"mean": 2.115, "standard_error": 0.008, "cells": 4}, "static_dielectric_constant": {"mean": 20.593, "standard_error": 0.914, "cells": 4}, "tauc_gap_ev": {"mean": 5.242, "standard_error": 0.032, "cells": 4}, "mean_coordination": {"mean": 6.284, "standard_error": 0.069, "cells": 6}, "mean_bond_length_angstrom": {"mean": 2.085, "standard_error": 0.005, "cells": 6}, "formation_energy_ev_per_atom": {"mean": -3.647, "standard_error": 0.007, "cells": 6}, "reuss_lower_bound_on_youngs_modulus_gpa": 136.691, "neighbours": {"Al": {"O": {"number": 4.643, "median_distance_angstrom": 1.796}}, "Hf": {"O": {"number": 6.479, "median_distance_angstrom": 2.104}}, "O": {"Al": {"number": 0.33, "median_distance_angstrom": 1.796}, "Hf": {"number": 1.546, "median_distance_angstrom": 2.104}, "Zr": {"number": 1.378, "median_distance_angstrom": 2.132}}, "Zr": {"O": {"number": 6.622, "median_distance_angstrom": 2.132}}}, "spectrum": {"note": "Near and below the gap it includes the defect states that so fast a quench leaves.", "photon_energy_ev": [4.2, 4.7, 5.2, 5.7, 6.2, 6.7, 7.2, 7.7, 8.2], "epsilon_2": [0.0, 0.0, 0.034, 0.319, 1.154, 2.551, 3.879, 4.781, 5.401]}, "notes_on_the_results": {"remarks": ["HSE06's highest filled and lowest empty levels at Γ, which may be a defect's, lie 4.96, 5.07, 5.00, 5.18 eV apart in the cells. It puts the six levels on each side of the gap 1.14 eV further apart, on average, than r²SCAN does.", "Tauc's line is fitted to the cells' mean r²SCAN spectrum of independent electrons, raised by that much, where α is 30,000 to 200,000 cm⁻¹. α first reaches 10,000 cm⁻¹ at 5.40 eV and 100,000 cm⁻¹ at 6.10 eV.", "The cells' own indices are 2.130, 2.095, 2.107, 2.126, and those cells' mean density is 7.342 g/cm³."]}, "run_times": ["melt and quench on the learned potential PET-MAD-S 1.6 (with VASP's single points, to correct its pressure), 6 runs (99 to 100 atoms): 4,937 to 8,774 s each on 4 vCPUs (AMD EPYC).", "r²SCAN+rVV10 relaxation in VASP, 6 runs (99 to 100 atoms): 315 to 818 s each on 16 vCPUs (AMD EPYC).", "r²SCAN response to a field in VASP, 4 runs (99 to 100 atoms): 896 to 1,646 s each on 16 vCPUs (AMD EPYC, Intel Xeon).", "r²SCAN+rVV10 force constants in VASP, 4 runs (99 to 100 atoms): 613 to 722 s each on 16 vCPUs (AMD EPYC, Intel Xeon).", "r²SCAN+rVV10 elastic constants in VASP, 6 runs (99 to 100 atoms): 687 to 1,937 s each on 16 vCPUs (AMD EPYC, Intel Xeon).", "HSE06 levels in VASP, 4 runs (99 to 100 atoms): 230 to 304 s each on 16 vCPUs (AMD EPYC).", "r²SCAN optical spectrum in VASP, 4 runs (99 to 100 atoms): 621 to 952 s each on 16 vCPUs (AMD EPYC)."]}